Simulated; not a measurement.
{"formula": "GdCuS2", "space_group": "P2_1/c", "property": "magnetic ordering temperature, exchange couplings and magnons", "method": {"name": "r²SCAN fit to collinear orders' energies, with a classical Monte Carlo", "program": "The DFT code and UppASD 6.0.2", "known_error": "Our tests had too few crystals with such spins to give its error."}, "notes": ["These values belong to the calculated collinear order, which may well not be the real one, and another order would have others.", "The couplings are from the energies of collinear orders, with the relaxed crystal held. 26 runs were made, in cells of up to 32 atoms. The k-meshes have 16 to 36 points.", "The model leaves out anisotropy, which can hold a collinear order against a small gain.", "The Curie–Weiss temperature is much rougher than an ordering temperature, and can have the wrong sign where couplings compete.", "A coupling's neighbours are the number of such pairs that an atom of its first site has, on average.", "With the same couplings, quantum spins S would have mean-field and Curie–Weiss temperatures (S + 1)/S times as large as these classical ones.", "The model leaves out the spins' dipolar energy, which matters where they order at a few kelvin.", "The remaining notes are on the crystal's structure and ground state.", "The gap in r²SCAN is typically 20 to 30% too narrow, by our tests.", "r²SCAN can choose the wrong magnetic order, or give one to a crystal that really has none."], "caution": "Some of these results are doubtful; see the notes after them.", "values": {"neel_temperature_K": null, "mean_field_temperature_K": null, "curie_weiss_temperature_K": -5.5, "model_keeps_the_order": false, "magnon_bandwidth_meV": null, "mean_spins_with_what_they_induce_μB": {"Gd": 7.0}, "chief_couplings": [{"pair": "Gd–Gd", "distance_Å": 3.94, "neighbours": 1, "spins": "parallel", "J_meV": -0.44}, {"pair": "Gd–Gd", "distance_Å": 4.31, "neighbours": 2, "spins": "opposed", "J_meV": 0.03}, {"pair": "Gd–Gd", "distance_Å": 4.4, "neighbours": 2, "spins": "opposed", "J_meV": -0.08}, {"pair": "Gd–Gd", "distance_Å": 4.53, "neighbours": 1, "spins": "parallel", "J_meV": 0.38}, {"pair": "Gd–Gd", "distance_Å": 4.53, "neighbours": 1, "spins": "parallel", "J_meV": -0.22}, {"pair": "Gd–Gd", "distance_Å": 5.41, "neighbours": 4, "spins": "opposed", "J_meV": -0.22}, {"pair": "Gd–Gd", "distance_Å": 6.08, "neighbours": 1, "spins": "parallel", "J_meV": -0.05}, {"pair": "Gd–Gd", "distance_Å": 7.4, "neighbours": 2, "spins": "opposed", "J_meV": -0.04}]}, "structure": {"cell": {"a": 6.417, "b": 7.047, "c": 6.761, "beta": 97.59}, "sites": [["Gd", "4e", 0.1924, 0.0505, 0.3019], ["Cu", "4e", 0.4188, 0.6579, 0.4464], ["S", "4e", 0.0789, 0.7268, 0.4975], ["S", "4e", 0.412, 0.1153, 0.7209]], "relaxed_in": "r²SCAN", "starting_structure": "a measured one from the Crystallography Open Database"}, "ground_state": {"method": "r²SCAN", "program": "dft", "energy_above_hull_meV_per_atom": 0, "magnetic_order": "antiferromagnetic", "kind_of_order_is_decided_in_this_method": false}, "notes_on_the_results": {"notes": ["They are fitted to E = −Σ J e·e over pairs of unit vectors, so a positive J favours parallel spins. There are 16 couplings, out to 7.8 Å, which take in those of longer bonds. Of the couplings, 7 are too small to tell from none, and taken as none. The fit misses the energies by 0.03 meV per spin, where those energies span 1.3 meV per spin. With only 7 of the couplings it misses by 0.06, so the others may be standing in for something else, and the results are rough. One of the orders lies 0.12 meV per spin below the calculated order.", "All of one atom's couplings add up to: Gd +0.76 meV. In such a sum each counts as positive where it favours this order. In the model, parallel spins lie 1.1 meV per spin above this order, with the structure held.", "Cooled in UppASD, the model ends in a spiral or canted state, 0.34 meV per spin below this order. That gain is 47.2% of the cooled state's energy. In that state the Gd–Gd pairs at 3.94 Å that are parallel in this order have a mean cosine of −0.95, and the Gd–Gd pairs at 4.53 Å that are parallel in this order have a mean cosine of +0.42.", "In a classical Monte Carlo (UppASD) the cooled state orders at 3.3 K, against 5.5 K in mean field. Since that state isn't the collinear order that was calculated, neither of its temperatures is given as a value.", "The remaining notes are on the crystal's structure and ground state.", "Learned potentials relaxed some other structures of this formula and put them higher, and DFT didn't calculate them, so one may still be lower.", "The magnetic order is undecided, since the lowest states are too close to rank with confidence.", "The gap depends on the order: in r²SCAN and on the same k-points, another state, with a net moment of 3.5 μB per formula unit, has a gap that is 0.09 eV narrower."]}, "run_times": {"this_property": ["r²SCAN single point, 23 runs (spin-polarised): from 14 s (16 atoms, 36 k-points) to 29 s (32 atoms, 18 k-points) on 16 vCPUs (AMD EPYC), summing to 8.2 min.", "r²SCAN single point, 3 runs (16 atoms, 36 k-points, spin-polarised): 24 to 39 s each on 4 vCPUs (AMD EPYC), summing to 1.7 min.", "UppASD, classical Heisenberg Monte Carlo temperature scan with the model's ground state (4 spins and 28 couplings per cell, supercells of some thousands of spins): 16 s on 16 vCPUs (Intel Xeon).", "Together these used 2.4 vCPU-hours."]}}